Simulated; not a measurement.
{"formula": "HgGeTe", "space_group": "P3m1", "property": "Seebeck coefficient against doping and temperature", "of": {"carriers": "electrons"}, "method": {"name": "Boltzmann equation at a constant relaxation time, on r²SCAN's bands with spin–orbit coupling and without rVV10", "program": "The DFT code and BoltzTraP2 26.3.1", "known_error": "In our tests on six undoped semimetals at 300 K, it had the wrong sign in four, and missed the measured coefficients by 9 to 177 μV/K. In later tests with the DFT code on ScAs and WSi₂, whose bands overlap by over 1 eV, it had the right signs, and missed their small coefficients by up to 7 μV/K. Our only test on a doped crystal whose bands overlap by over 0.1 eV in r²SCAN was Cu₃SbSe₄, which is really a semiconductor, and there it missed measured coefficients by up to 340 μV/K."}, "notes": ["Each mass is that of one parabolic band with as many electrons and the same conductivity or Seebeck coefficient. Those are of the electrons alone, and count the undoped crystal's own among them.", "The values without an axis are for grains of all orientations side by side.", "While one sign of carrier conducts, the coefficient depends on how the relaxation time changes with energy, and not on its length. The second set of values has scattering in proportion to the density of states, which in doped crystals missed measurements by more, nearly always falling short, and sometimes had the wrong sign. Among undoped semimetals it had the measured sign in CoSi, NbP, NbAs, TaAs and ScAs, but on r²SCAN's bands not in Fe₂VAl.", "Doping only moves the Fermi level in the static crystal's bands, which is crude at 10²¹ per cm³. Phonon drag and polarons are left out, and whether the crystal can be so doped or so heated isn't calculated."], "caution": "Some of these results are doubtful; see the notes after them.", "values": {"net_doping_per_cm3": [1e+18, 1e+19, 1e+20, 1e+21], "seebeck_coefficient_microvolt_per_K": {"300 K": [-6, -6, -6, -5], "600 K": [-11, -11, -11, -10], "900 K": [-15, -15, -15, -15]}, "seebeck_coefficient_with_scattering_by_density_of_states_microvolt_per_K": {"300 K": [-6, -6, -6, -3], "600 K": [-9, -9, -9, -9], "900 K": [-12, -12, -13, -12]}, "seebeck_coefficient_by_axis_microvolt_per_K": {"a": {"300 K": [-1, -1, -1, -1], "600 K": [-2, -2, -2, -2], "900 K": [-2, -2, -2, -5]}, "c": {"300 K": [-13, -13, -12, -10], "600 K": [-24, -24, -24, -20], "900 K": [-33, -33, -33, -28]}}, "conductivity_over_relaxation_time_1e18_per_ohm_m_s": {"300 K": [290, 290, 300, 320], "600 K": [290, 290, 300, 320], "900 K": [290, 290, 300, 320]}, "conductivity_over_relaxation_time_by_axis_1e18_per_ohm_m_s": {"a": {"300 K": [260, 260, 260, 270], "600 K": [260, 260, 260, 270], "900 K": [270, 270, 270, 270]}, "c": {"300 K": [350, 350, 360, 420], "600 K": [350, 350, 360, 420], "900 K": [350, 350, 360, 410]}}, "undoped_seebeck_coefficient_microvolt_per_K": {"300 K": -6, "600 K": -11, "900 K": -15}, "undoped_seebeck_coefficient_with_scattering_by_density_of_states_microvolt_per_K": {"300 K": -6, "600 K": -9, "900 K": -12}, "undoped_seebeck_coefficient_by_axis_microvolt_per_K": {"a": {"300 K": -1, "600 K": -2, "900 K": -2}, "c": {"300 K": -13, "600 K": -24, "900 K": -33}}, "undoped_conductivity_over_relaxation_time_1e18_per_ohm_m_s": {"300 K": 290, "600 K": 290, "900 K": 290}, "undoped_conductivity_over_relaxation_time_by_axis_1e18_per_ohm_m_s": {"a": {"300 K": 260, "600 K": 260, "900 K": 270}, "c": {"300 K": 350, "600 K": 350, "900 K": 350}}, "undoped_carriers_of_each_sign_per_cm3": {"300 K": 1.4e+21, "600 K": 1.5e+21, "900 K": 1.5e+21}, "fermi_level_above_the_conduction_band_bottom_eV": {"300 K": [0.57, 0.57, 0.58, 0.68], "600 K": [0.57, 0.57, 0.58, 0.68], "900 K": [0.57, 0.57, 0.58, 0.68]}, "conductivity_mass_in_electron_masses": {"300 K": [0.22, 0.22, 0.22, 0.23], "600 K": [0.22, 0.22, 0.22, 0.24], "900 K": [0.22, 0.22, 0.22, 0.24]}, "seebeck_mass_in_electron_masses": {"300 K": [0.81, 0.81, 0.81, 0.74], "600 K": [0.79, 0.79, 0.79, 0.75], "900 K": [0.78, 0.78, 0.78, 0.75]}, "highest_power_factor_over_relaxation_time_1e10_W_per_m_K2_s": {"300 K": 1.0, "600 K": 3.4, "900 K": 7.1}, "doping_at_that_power_factor_per_cm3": {"300 K": 1e+17, "600 K": 9e+19, "900 K": 1e+21}, "seebeck_coefficient_at_that_power_factor_microvolt_per_K": {"300 K": -6, "600 K": -11, "900 K": -15}, "overlap_of_these_bands_eV": 1.18}, "structure": {"cell": {"a": 4.114, "c": 5.531}, "sites": [["Hg", "1a", 0, 0, 0], ["Ge", "1b", "1/3", "2/3", 0.316], ["Te", "1c", "2/3", "1/3", 0.5908]], "relaxed_in": "r²SCAN+rVV10", "starting_structure": "a calculated one from the Alexandria database"}, "ground_state": {"method": "r²SCAN+rVV10", "program": "dft", "energy_above_hull_meV_per_atom": 131, "magnetic_order": "none"}, "notes_on_the_results": {"notes": ["The undoped crystal's own electrons and holes change the coefficient by 10 μV/K or more up to 10²¹ per cm³ at 300 K, up to 10²¹ at 600 K and up to 10²¹ at 900 K, and the second set's often at heavier doping and lower temperature too. Those values hang on the overlap, and on giving electrons and holes the same relaxation time. r²SCAN can close a real gap. HSE06 gives these bands no gap.", "The bands have an overlap of 1.18 eV, against an overlap of 0.95 eV without spin–orbit coupling. A narrow gap or an overlap can change much with the method, and these results with it.", "Within 0.3 eV of their bottom, the conduction bands have minima at M (3 valleys). Valleys with a barrier of under 15 meV between them count as one.", "BoltzTraP2 interpolated the bands from 766 k-points that symmetry leaves distinct, and misses further points in and around the overlap by about 11 meV.", "If the real crystal has a gap, even HSE06 may leave it too narrow or closed, since the structure was relaxed without one, which can move the bonds that set it.", "The undoped values hang on the overlap, and the coefficient above all on the assumption that electrons and holes have the same relaxation time.", "The highest power factor is sought among the dopings of 10¹⁷ to 10²¹ per cm³ that give the coefficient the carriers' own sign, and leave the Fermi level within 0.5 eV of the overlap. At 300 and 900 K it is still rising at one of those limits. At 300, 600 and 900 K its coefficient is under 100 μV/K in size, so the carriers' own conduction of heat would leave a poor thermoelectric."]}, "run_times": {"this_property": ["r²SCAN single point, 2 runs (3 atoms): 5 s (144 k-points) and 30 s (3,072 k-points) on 4 vCPUs (AMD EPYC).", "r²SCAN single point with band energies (3 atoms, 700 k-points, bands at 304 k-points): 19 s on 4 vCPUs (AMD EPYC).", "r²SCAN+SOC single point with band energies, 4 runs (3 atoms, 800 k-points): from 6 s (bands at 62 k-points) to 38 s (bands at 299 k-points) on 16 vCPUs, summing to 86 s.", "BoltzTraP2, band interpolation and Boltzmann transport (3 atoms, 10 bands, 766 irreducible k-points): 63 s on 4 vCPUs (AMD EPYC).", "BoltzTraP2, band interpolation and search for valleys (3 atoms, 10 bands, 766 irreducible k-points): 56 s on 4 vCPUs (AMD EPYC).", "Together these used 34 vCPU-minutes."]}}